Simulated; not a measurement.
{"formula": "KFeHfS3", "space_group": "P2_1/m", "property": "magnetic ordering temperature, exchange couplings and magnons", "method": {"name": "r²SCAN fit to collinear orders' energies, with a classical Monte Carlo", "program": "The DFT code and UppASD 6.0.2", "known_error": "On insulators in our tests, it came within a quarter of the measured ordering temperature for 8 of 17, and was mostly too high."}, "notes": ["These values belong to the calculated collinear order, which may well not be the real one, and another order would have others.", "The couplings are from the energies of collinear orders, with the relaxed crystal held. 12 runs were made, in cells of up to 24 atoms. The k-meshes have 36 to 72 points.", "The model leaves out anisotropy, which can hold a collinear order against a small gain.", "The Curie–Weiss temperature is much rougher than an ordering temperature, and can have the wrong sign where couplings compete.", "A coupling's neighbours are the number of such pairs that an atom of its first site has, on average.", "With the same couplings, quantum spins S would have mean-field and Curie–Weiss temperatures (S + 1)/S times as large as these classical ones.", "For Cr, Mn, Fe and Ni, r²SCAN's couplings are about 1.2 to 2.2 times too strong (judging by Alaei et al., arXiv:2504.15764). Classical spins order too low, which partly hides that in the temperature.", "The values leave out spin–orbit coupling.", "The remaining notes are on the crystal's structure and ground state.", "r²SCAN's large moments can open a gap in a chalcogenide or pnictide of Fe, Co or Ni that is really a metal, as FeSe is, though a real gap may also be over twice as wide.", "r²SCAN can choose the wrong magnetic order, or give one to a crystal that really has none.", "r²SCAN puts the magnetic metals Cr, Fe and Co too low in energy beside many of their compounds, so this crystal's energy above the hull may be too high."], "caution": "Some of these results are doubtful; see the notes after them.", "structure": {"cell": {"a": 8.456, "b": 3.714, "c": 9.185, "beta": 112.38}, "sites": [["K", "2e", 0.2238, 0.25, 0.246], ["Fe", "2e", 0.0928, 0.25, 0.6089], ["Hf", "2e", 0.6899, 0.25, 0.1596], ["S", "2e", 0.1176, 0.25, 0.8678], ["S", "2e", 0.5299, 0.25, 0.8522], ["S", "2e", 0.792, 0.25, 0.4653]], "relaxed_in": "r²SCAN", "starting_structure": "a calculated one from the Alexandria database"}, "values": {"neel_temperature_K": null, "mean_field_temperature_K": null, "curie_weiss_temperature_K": -744, "model_keeps_the_order": false, "magnon_bandwidth_meV": null, "mean_spins_with_what_they_induce_μB": {"Fe": 3.0}, "chief_couplings": [{"pair": "Fe–Fe", "distance_Å": 2.74, "neighbours": 2, "spins": "opposed", "J_meV": -68.6}, {"pair": "Fe–Fe", "distance_Å": 3.71, "neighbours": 2, "spins": "parallel", "J_meV": -28.9}, {"pair": "Fe–Fe", "distance_Å": 8.08, "neighbours": 2, "spins": "opposed", "J_meV": 1.3}]}, "ground_state": {"method": "r²SCAN", "program": "dft", "energy_above_hull_meV_per_atom": 23, "magnetic_order": "antiferromagnetic"}, "notes_on_the_results": {"notes": ["They are fitted to E = −Σ J e·e over pairs of unit vectors, so a positive J favours parallel spins. There are 4 couplings, out to 8.1 Å, which take in those of longer bonds. Of the couplings, 1 is too small to tell from none, and taken as none. The fit has no separate term for 2 bonds within that reach, the shortest at 5.92 Å, so their couplings are either missing or taken in by others. The model lacks a coupling between spins two steps apart along a row of neighbours, at 7.4 Å, which no order in a merely doubled cell can show. The fit misses the energies by 1.4 meV per spin, where those energies span 140 meV per spin.", "All of one atom's couplings add up to: Fe +76.9 meV. In such a sum each counts as positive where it favours this order. In the model, parallel spins lie 135 meV per spin above this order, with the structure held.", "Cooled in UppASD, the model ends in a spiral or canted state, 12 meV per spin below this order. That gain is 23.1% of the cooled state's energy. In that state the Fe–Fe pairs at 2.74 Å that are opposed in this order have a mean cosine of −0.60, and the Fe–Fe pairs at 3.71 Å that are parallel in this order have a mean cosine of −0.27.", "In a classical Monte Carlo (UppASD) the cooled state orders at 39 K, against 386 K in mean field. Since that state isn't the collinear order that was calculated, neither of its temperatures is given as a value. Its couplings of over a twentieth of the strongest join the spins only into chains. The Monte Carlo's figure then rests on what little holds the order together, and on the shape of the sample that was simulated, so it isn't given as a value. Whether and where the real crystal orders would also depend on quantum fluctuations and on the anisotropy, which is left out.", "Once relaxed, the crystal with parallel spins lies only 5.9 meV per spin above this order, which is far less than in the model. So that state has another structure or other moments, which the model leaves out."]}, "run_times": {"this_property": ["r²SCAN single point, 2 runs (12 atoms, 72 k-points, spin-polarised): 34 to 55 s each on 4 vCPUs (Intel Xeon).", "r²SCAN single point, 10 runs (24 atoms, spin-polarised): from 11 s to 40 s (both of those: 36 k-points) on 16 vCPUs, summing to 3.9 min.", "UppASD, classical Heisenberg Monte Carlo temperature scan with the model's ground state (2 spins and 6 couplings per cell, supercells of some thousands of spins): 34 s on 16 vCPUs (Intel Xeon).", "Together these used 77 vCPU-minutes."]}}